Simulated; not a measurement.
{"formula": "Sr2Si5N8", "space_group": "Pmn2_1", "property": "the gap and the moments in a hybrid functional", "method": {"name": "a hybrid functional, starting from the crystal as relaxed in r²SCAN", "program": "dft", "settings": {"hybrid": "r2SCAN0"}, "run_in": "r²SCAN0", "as_run": ["The DFT code calculated the crystal as relaxed in r²SCAN, with no atom moved, in r²SCAN0, which has 25% exact exchange at every range, with the rest of exchange and correlation from r²SCAN."], "in_general": "Bands and any moments are made self-consistent in the hybrid from the ground state's magnetic order, with atoms held and without spin–orbit coupling. The less a crystal screens, the more exact exchange it needs. In our tests against 125 nonmagnetic solids' measured gaps, HSE06 was mostly nearer where PBE0 gave under 5 eV, which averaged 0.5 too wide. PBE0 was nearer above. Beyond 6.5 eV both fell short. The DFT code gives the levels and the moments, and our own scripts find the band edges among them."}, "notes": ["The DFT code calculated the crystal as relaxed in r²SCAN, with no atom moved, in r²SCAN0, which has 25% exact exchange at every range, with the rest of exchange and correlation from r²SCAN."], "values": {"band_gap_by_r²SCAN0_in_eV": 5.47}, "structure": {"cell": {"a": 5.707, "b": 6.834, "c": 9.331}, "sites": [["Sr", "2a", 0, 0.117, 0], ["Sr", "2a", 0, 0.1285, 0.3682], ["Si", "2a", 0, 0.5801, 0.9071], ["Si", "2a", 0, 0.5982, 0.4663], ["Si", "2a", 0, 0.9453, 0.6907], ["Si", "4b", 0.2482, 0.6672, 0.1854], ["N", "2a", 0, 0.414, 0.5951], ["N", "2a", 0, 0.5746, 0.0965], ["N", "2a", 0, 0.8093, 0.8462], ["N", "2a", 0, 0.8255, 0.5299], ["N", "4b", 0.2473, 0.0872, 0.6964], ["N", "4b", 0.2494, 0.5559, 0.3573]], "relaxed_in": "r²SCAN", "starting_structure": "a calculated one from the Materials Project"}, "notes_on_the_results": {"notes": ["Band gap (r²SCAN0): 5.47 eV, indirect, from a point near k = (0, 0.2, 0) to Γ. At their nearest, the two edges' k-points lie 0.18 Å⁻¹ apart. The least direct gap is 5.51 eV, at Γ. r²SCAN's own gap is 3.73 eV, from a point near k = (0, 0.2, 0) to the zone-boundary point k = (0, 0.5, 0), and its least direct gap is 3.76 eV. Here k is in the reciprocal axes of the conventional cell."]}, "run_times": {"this_calculation": ["r²SCAN0 single point with band energies (30 atoms, 18 k-points, bands at 8 k-points): 2.3 min on 16 vCPUs (Intel Xeon)."]}}